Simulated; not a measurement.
{"formula": "NaNdO2", "space_group": "I4_1/amd", "property": "effective masses", "method": {"name": "r²SCAN without spin–orbit coupling or phonons, as the bare bands' conductivity masses, averaged over each edge's carriers at 300 K", "program": "Our DFT code and BoltzTraP2 26.3.1", "known_error": "We have no test with 4f electrons in the core, and in our tests against HSE06 with spin–orbit coupling, r²SCAN's mean masses were 8% off for the electrons of 12 semiconductors and 13% off for the holes of nine, which were mostly too light."}, "notes": ["A carrier's mass is the harmonic mean over directions.", "The distance to the next band is the least at one k-point, among the states within 0.1 eV of the edge.", "Real 4f levels, which are left out, can lie within the gap, and then take the place of a band edge.", "Coordinates of k are in the reciprocal axes of the conventional cell.", "The remaining notes are on the crystal's structure and ground state.", "Nd is calculated as trivalent, with its 4f electrons held in the core, so their moment and levels are left out. Its PAW file is pslibrary's, regenerated with an added f projector that was set by agreement with VASP.", "The gap in r²SCAN is usually too narrow, but the 4f levels that are left out, above all Pr's and Tb's, can really lie inside a wide gap, and make the real one narrower still."], "caution": "The crystal's structure or ground state is in some doubt; see the notes after the results.", "structure": {"origin_choice": 2, "cell": {"a": 4.748, "c": 10.958}, "sites": [["Na", "4a", 0, 0.75, 0.125], ["Nd", "4b", 0, 0.25, 0.375], ["O", "8e", 0, 0.25, 0.1552]], "relaxed_in": "r²SCAN", "starting_structure": "a calculated one from the Materials Project"}, "values": {"electron_mass_mₑ": 0.42, "electron_masses_by_direction_mₑ": {"in the ab plane": 0.47, "along c": 0.34}, "electron_density_of_states_mass_mₑ": 0.42, "effective_density_of_conduction_states_at_300_K_per_cm3": 6.8e+18, "conduction_bottom_at": "Γ", "distance_to_the_next_conduction_band_eV": 0.31, "hole_mass_mₑ": 1.0, "hole_masses_by_direction_mₑ": {"in the ab plane": 0.67, "along c": 45}, "hole_density_of_states_mass_mₑ": 9.0, "effective_density_of_valence_states_at_300_K_per_cm3": 6.8e+20, "valence_top_at": "zone-boundary point k = (0, 0, 1)", "distance_to_the_next_valence_band_eV": 0.0}, "ground_state": {"method": "r²SCAN", "program": "our DFT code", "energy_above_hull_meV_per_atom": 0, "magnetic_order_without_4f_moments": "none"}, "notes_on_the_results": {"notes": ["Two bands meet at the valence top.", "The remaining notes are on the crystal's structure and ground state.", "Learned potentials relaxed some other structures of this formula and put them higher, and DFT didn't calculate them, so one may still be lower."]}, "run_times": {"this_property": ["Our DFT code, r²SCAN single point with band energies, 3 runs (8 atoms, 75 k-points): from 4 s (bands at 1 k-point) to 13 s (bands at 194 k-points) on 4 vCPUs, summing to 25 s.", "Our DFT code, r²SCAN single point with band energies, 4 runs (8 atoms, 75 k-points): from 6 s to 7 s (both of those: bands at 320 k-points) on 16 vCPUs (AMD EPYC), summing to 27 s.", "BoltzTraP2, band interpolation and Boltzmann transport (8 atoms, 5 bands, 710 irreducible k-points): 29 s on 4 vCPUs (AMD EPYC).", "Together these used 11 vCPU-minutes."]}}